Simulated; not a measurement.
{"material": "amorphous Ge₃₁Sb₃₀Se₃₄S₅", "family": "selector and phase-change alloys", "design": {"base": "Se", "second": "Sb", "second_percent": 30, "third": "Ge", "third_percent": 31, "fourth": "S", "fourth_percent": 5}, "nominal_atomic_percent": {"Ge": 31.0, "S": 5.0, "Sb": 30.0, "Se": 34.0}, "method": "One cell of this glass, which learned potentials quenched from the melt and DFT then relaxed. One cell's values scatter about the glass's. The melts were cooled under a load, which was chosen to bring six trial glasses near their measured densities. So fast a quench leaves more disorder than a real glass has, and the composition may really crystallise or unmix. VASP then calculated the cells in r²SCAN+rVV10 at one k-point, without spin. A cell counts as relaxed if no force is over 0.15 eV/Å. A learned potential proposes how the ions follow a strain or a field, and directions in which it slides are pinned. That can leave one cell's modulus a fifth too high. The moduli are Voigt's averages, an upper bound. Neighbours are counted within 0.4 Å of the sum of their covalent radii but not across four-membered rings, and their means are over the atoms. The mean bond length averages each kind of bond's median. The formation energy is from the elements' crystals and molecules, whose runs had their own cutoff and k-meshes, with no correction. The electrons' responses are plain r²SCAN's. The spectrum is of independent electrons on a finer mesh, with the empty bands raised by HSE06's shift. Tauc's line is fitted where α is 100,000 to 400,000 per cm. The index is at 1550 nm, from that spectrum alone. The index leaves out the defects' absorption, below the Tauc gap or under 0.25 eV in r²SCAN. A nearly gapless cell's index can be a fifth from the others'.", "check_against_measurements": {"summary": "Against measurements on chalcogenide films and glasses, this method's mean error, and its root-mean-square error in a change, were: density 3% low and 4% (32 cases, and 1 with no value); Young's modulus 14% low and 20% (32 cases); index 7% high and 11% (18 cases); dielectric constant κ 4% high and 24% (8 cases, and 2 with no value); Tauc gap 22% low and 29% (27 cases). Over amorphous materials of all sorts, they were 1% high and 2% for 50 bond lengths, and 1% high and 13% for 53 coordination numbers. Between like materials the Tauc gap did no better than predicting no change. There were too few cases to judge dielectric constant κ. No formation energy or thermal conductivity was compared.", "properties": {"density": {"bar": "met", "least_change_taken_as_resolved": "10%"}, "Young's modulus": {"bar": "missed, with an error in a change of 20%, against a bar of 13% and 44% for predicting no change", "least_change_taken_as_resolved": "22%"}, "refractive index": {"bar": "missed, with an error in a change of 11%, against a bar of 3.5% and 22% for predicting no change", "least_change_taken_as_resolved": "13%"}, "mean bond length": {"bar": "missed, with an error in a change of 2.7% among films, against a bar of 2% and 22% for predicting no change", "least_change_taken_as_resolved": "4%"}, "mean coordination number": {"bar": "missed, with an error in a change of 13% (15% among films), against a bar of 10% and 69% for predicting no change", "least_change_taken_as_resolved": "17%"}}, "failed": {"Tauc gap, between like materials": "an error in a change of 29%, against a bar of 9% and 24% for predicting no change"}}, "atoms_in_the_cell": {"Ge": 31, "S": 5, "Sb": 30, "Se": 34}, "density_g_per_cm3": 5.077, "youngs_modulus_gpa": 26.867, "mean_coordination": 3.02, "mean_bond_length_angstrom": 2.606, "formation_energy_ev_per_atom": -0.051, "bulk_modulus_gpa": 19.828, "shear_modulus_gpa": 10.543, "failures": [], "structure_from_the_learned_potential": {"cubic_cell_side_angstrom": 14.14, "positions_angstrom": {"Ge": [[6.24, 1.643, 3.239], [5.958, 1.223, 14.069], [13.193, 12.896, 8.639], [2.868, 11.401, 11.687], [6.007, 12.642, 8.28], [9.964, 10.669, 8.102], [2.89, 3.838, 7.561], [0.515, 11.72, 2.881], [10.213, 7.909, 0.577], [8.087, 12.948, 6.842], [4.574, 3.506, 2.637], [3.852, 6.159, 5.085], [2.193, 4.086, 1.815], [6.33, 1.318, 11.687], [8.518, 2.32, 11.213], [14.107, 3.058, 10.458], [5.086, 3.531, 0.227], [5.824, 4.691, 12.326], [12.822, 8.048, 8.969], [13.985, 3.291, 1.766], [11.701, 10.55, 4.024], [12.346, 14.046, 3.779], [13.508, 6.317, 3.457], [9.944, 3.061, 4.009], [14.068, 0.91, 2.29], [4.621, 11.187, 0.244], [12.296, 0.505, 11.396], [10.359, 5.151, 5.419], [4.191, 13.66, 0.228], [8.796, 14.128, 4.625], [3.323, 13.718, 2.59]], "S": [[2.725, 11.586, 3.183], [10.956, 9.917, 13.804], [1.297, 2.18, 7.741], [2.655, 10.322, 13.777], [5.556, 5.052, 3.999]], "Sb": [[13.876, 8.197, 12.525], [4.769, 3.071, 10.456], [4.783, 7.143, 12.307], [7.53, 6.73, 3.214], [9.836, 2.752, 1.333], [11.292, 4.472, 7.892], [7.99, 0.538, 1.501], [3.099, 8.453, 4.027], [9.467, 12.212, 11.201], [1.148, 5.707, 12.632], [5.869, 9.279, 1.695], [9.802, 6.894, 8.35], [3.097, 11.171, 6.633], [8.092, 11.031, 2.309], [12.852, 4.484, 13.741], [7.517, 6.072, 9.766], [1.804, 6.713, 1.132], [1.337, 8.88, 6.332], [11.677, 4.475, 10.908], [13.547, 6.2, 7.091], [8.668, 10.657, 13.597], [8.534, 4.831, 12.17], [2.468, 0.19, 6.871], [6.72, 13.022, 10.839], [4.679, 10.344, 8.833], [2.666, 7.727, 8.682], [11.359, 7.31, 11.105], [6.391, 8.728, 7.133], [7.335, 8.029, 13.638], [6.668, 3.712, 8.345]], "Se": [[0.615, 9.06, 10.1], [5.184, 9.792, 5.01], [12.529, 1.402, 9.237], [2.776, 2.95, 13.899], [11.665, 7.138, 4.871], [9.63, 8.94, 2.878], [8.723, 2.158, 8.859], [8.348, 4.949, 1.46], [10.073, 0.803, 12.384], [13.838, 1.748, 12.678], [5.215, 13.763, 4.088], [0.246, 13.129, 0.961], [10.954, 12.551, 2.614], [13.61, 9.675, 2.583], [7.723, 2.264, 5.098], [8.779, 9.863, 9.962], [1.634, 12.627, 8.701], [1.885, 1.162, 3.652], [5.553, 11.005, 12.074], [12.494, 6.805, 1.074], [12.899, 3.906, 3.775], [2.112, 4.626, 5.275], [2.878, 13.78, 12.43], [13.745, 12.532, 5.021], [1.368, 5.437, 8.929], [4.826, 6.486, 7.278], [12.868, 12.372, 11.089], [8.607, 10.659, 6.116], [10.0, 13.068, 8.389], [4.358, 6.677, 0.687], [4.8, 0.563, 8.056], [8.254, 6.266, 5.712], [10.976, 1.176, 5.374], [12.219, 10.056, 7.701]]}}, "structure_relaxed_by_dft": {"cubic_cell_side_angstrom": 14.197, "positions_angstrom": {"Ge": [[6.463, 1.56, 3.41], [6.136, 1.384, 0.123], [13.233, 12.922, 8.84], [2.832, 11.704, 11.836], [5.929, 12.736, 8.306], [9.86, 10.616, 8.047], [2.756, 3.726, 7.621], [0.678, 11.889, 2.831], [10.399, 7.906, 0.549], [7.998, 12.988, 6.773], [4.371, 3.194, 2.888], [4.031, 5.969, 5.222], [2.253, 4.577, 1.967], [6.379, 1.366, 11.919], [8.598, 2.283, 11.321], [0.157, 3.02, 10.61], [5.207, 3.707, 0.474], [6.003, 4.711, 12.484], [12.601, 7.981, 8.811], [14.152, 3.567, 1.953], [11.846, 10.729, 3.787], [12.604, 14.173, 3.882], [13.392, 6.494, 3.66], [10.196, 3.175, 4.618], [0.127, 1.156, 2.488], [4.774, 11.397, 0.234], [12.348, 0.529, 11.564], [9.362, 5.858, 5.171], [4.36, 13.87, 0.36], [9.098, 14.171, 4.666], [3.533, 13.74, 2.722]], "S": [[2.873, 11.604, 3.153], [11.033, 9.802, 13.51], [1.092, 2.102, 7.445], [2.788, 10.548, 13.865], [5.655, 4.519, 4.452]], "Sb": [[13.794, 8.118, 12.305], [4.72, 3.061, 10.744], [5.053, 7.233, 12.204], [6.636, 5.926, 2.521], [10.122, 2.605, 1.889], [11.312, 4.265, 7.878], [8.199, 0.489, 1.59], [3.234, 8.229, 4.075], [9.495, 12.185, 11.099], [0.91, 5.567, 12.662], [6.009, 9.533, 1.732], [9.619, 6.577, 7.844], [3.057, 11.095, 6.647], [8.401, 11.185, 2.087], [12.735, 4.373, 13.983], [7.519, 5.926, 9.676], [1.604, 7.017, 0.851], [1.374, 8.762, 6.252], [11.861, 4.414, 10.691], [13.319, 6.158, 6.941], [8.729, 10.498, 13.464], [8.704, 4.86, 12.071], [2.356, 0.076, 6.859], [6.768, 13.144, 10.866], [4.705, 10.362, 8.839], [2.555, 7.605, 8.711], [11.341, 7.219, 11.035], [6.432, 8.669, 7.134], [7.327, 7.915, 13.96], [6.512, 3.511, 8.483]], "Se": [[0.423, 8.986, 9.899], [5.092, 9.788, 5.105], [12.706, 1.334, 9.379], [2.863, 3.219, 14.179], [11.497, 7.309, 5.054], [10.022, 9.202, 2.703], [8.613, 1.997, 8.955], [8.839, 4.831, 1.505], [10.092, 0.678, 12.457], [13.804, 1.861, 12.898], [5.435, 13.637, 4.173], [0.511, 13.501, 1.041], [11.272, 12.853, 2.432], [13.773, 9.901, 2.357], [7.911, 2.051, 5.366], [8.724, 9.818, 9.95], [1.561, 12.61, 8.77], [2.184, 1.232, 3.77], [5.52, 11.182, 12.031], [12.598, 6.862, 1.195], [12.876, 4.082, 3.934], [2.15, 4.602, 5.354], [3.028, 14.061, 12.624], [14.067, 12.615, 5.008], [1.211, 5.375, 8.893], [4.825, 6.409, 7.428], [13.019, 12.463, 11.364], [8.472, 10.623, 6.089], [9.931, 13.015, 8.364], [4.188, 6.992, 0.473], [4.626, 0.558, 8.221], [7.606, 7.455, 4.442], [11.27, 0.89, 5.65], [12.111, 10.067, 7.663]]}}, "run_times": ["melt and quench on a learned NEP in LAMMPS, and an anneal on PET-MAD-S 1.6, 6 runs (100 atoms): 1,200 to 2,021 s each on 4 vCPUs (AMD EPYC).", "r²SCAN+rVV10 relaxation in VASP, 6 runs (100 atoms): 508 to 1,771 s each on 16 vCPUs (AMD EPYC, Intel Xeon).", "r²SCAN response to a field in VASP, 3 runs (100 atoms): 4,753 to 6,107 s each on 16 vCPUs (AMD EPYC).", "r²SCAN+rVV10 force constants in VASP, 3 runs (100 atoms): 435 to 838 s each on 16 vCPUs (AMD EPYC, Intel Xeon).", "r²SCAN+rVV10 elastic constants in VASP, 6 runs (100 atoms): 667 to 1,996 s each on 16 vCPUs (AMD EPYC, Intel Xeon).", "HSE06 levels in VASP, 4 runs (100 atoms): 141 to 198 s each on 16 vCPUs (AMD EPYC, Intel Xeon).", "r²SCAN optical spectrum in VASP, 4 runs (100 atoms): 393 to 597 s each on 16 vCPUs (AMD EPYC).", "r²SCAN response to a field in VASP, with no result: 115 s on 16 vCPUs (AMD EPYC)."]}